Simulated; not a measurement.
{"formula": "YAl3(BO3)4", "space_group": "R32", "property": "Seebeck coefficient against doping and temperature", "of": {"carriers": "holes"}, "method": {"name": "Boltzmann equation at a constant relaxation time, on r²SCAN's bands with spin–orbit coupling", "program": "The DFT code and BoltzTraP2 26.3.1"}, "notes": ["BoltzTraP2 interpolated the bands from 75 k-points that symmetry leaves distinct, and misses further points near the edges by about 1 meV.", "Each mass is that of one parabolic band with as many holes and the same conductivity or Seebeck coefficient.", "The values without an axis are for grains of all orientations side by side.", "While one sign of carrier conducts, the coefficient depends on how the relaxation time changes with energy, and not on its length. The second set of values has scattering in proportion to the density of states, which in doped crystals missed measurements by more, nearly always falling short, and sometimes had the wrong sign.", "Doping only moves the Fermi level in the static crystal's bands, which is crude at 10²¹ per cm³. Phonon drag and polarons are left out, and whether the crystal can be so doped or so heated isn't calculated.", "The remaining notes are on the crystal's structure and ground state.", "The gap in r²SCAN is typically 20 to 30% too narrow, by our tests."], "caution": "Some of these results are doubtful; see the notes after them.", "structure": {"cell": {"a": 9.286, "c": 7.225}, "sites": [["Y", "3a", 0, 0, 0], ["Al", "9d", 0.4442, 0, 0], ["B", "3b", 0, 0, 0.5], ["B", "9e", 0.557, 0, 0.5], ["O", "9e", 0.1488, 0, 0.5], ["O", "9e", 0.4087, 0, 0.5], ["O", "18f", 0.0331, 0.816, 0.1881]], "relaxed_in": "r²SCAN", "starting_structure": "a calculated one from the Materials Project"}, "values": {"net_doping_per_cm3": [1e+18, 1e+19, 1e+20, 1e+21], "seebeck_coefficient_microvolt_per_K": {"300 K": [802, 604, 405, 203], "600 K": [892, 694, 496, 303], "900 K": [961, 763, 565, 369]}, "seebeck_coefficient_with_scattering_by_density_of_states_microvolt_per_K": {"300 K": [913, 716, 519, 338], "600 K": [996, 798, 599, 398], "900 K": [976, 778, 579, 377]}, "seebeck_coefficient_by_axis_microvolt_per_K": {"a": {"300 K": [803, 605, 406, 204], "600 K": [894, 696, 498, 304], "900 K": [958, 760, 562, 366]}, "c": {"300 K": [794, 596, 397, 195], "600 K": [881, 684, 486, 293], "900 K": [981, 784, 586, 393]}}, "conductivity_over_relaxation_time_1e18_per_ohm_m_s": {"300 K": [0.0007, 0.007, 0.069, 0.63], "600 K": [0.00049, 0.0049, 0.049, 0.48], "900 K": [0.00059, 0.0059, 0.059, 0.6]}, "conductivity_over_relaxation_time_by_axis_1e18_per_ohm_m_s": {"a": {"300 K": [0.0009, 0.009, 0.089, 0.81], "600 K": [0.00064, 0.0064, 0.064, 0.62], "900 K": [0.00076, 0.0076, 0.076, 0.77]}, "c": {"300 K": [0.00031, 0.0031, 0.031, 0.28], "600 K": [0.0002, 0.002, 0.02, 0.19], "900 K": [0.00024, 0.0024, 0.024, 0.24]}}, "fermi_level_below_the_valence_band_top_eV": {"300 K": [-0.2, -0.15, -0.09, -0.02], "600 K": [-0.44, -0.32, -0.21, -0.08], "900 K": [-0.69, -0.51, -0.33, -0.14]}, "conductivity_mass_in_electron_masses": {"300 K": [40, 40, 41, 45], "600 K": [57, 57, 57, 59], "900 K": [48, 48, 48, 47]}, "seebeck_mass_in_electron_masses": {"300 K": [11, 11, 11, 9.8], "600 K": [11, 11, 11, 11], "900 K": [12, 12, 12, 13]}, "highest_power_factor_over_relaxation_time_1e10_W_per_m_K2_s": {"300 K": 2.6, "600 K": 4.4, "900 K": 8.1}, "doping_at_that_power_factor_per_cm3": {"300 K": 1e+21, "600 K": 1e+21, "900 K": 1e+21}, "seebeck_coefficient_at_that_power_factor_microvolt_per_K": {"300 K": 203, "600 K": 303, "900 K": 369}, "gap_of_these_bands_eV": 6.1}, "ground_state": {"method": "r²SCAN", "program": "dft", "energy_above_hull_meV_per_atom": 0, "magnetic_order": "none"}, "notes_on_the_results": {"notes": ["The holes are so heavy that they may hop rather than move in bands, which the calculation assumes.", "The bands have a gap of 6.10 eV, against a gap of 6.10 eV without spin–orbit coupling.", "Within 0.3 eV of their top, the valence bands have maxima at the zone-boundary point k = (0, 1, 0.5) (one valley), at a point near k = (0, 0, 0.29) (2 valleys, 0.09 eV lower) and at Γ (one valley, 0.13 eV lower). Here k is in the reciprocal axes of the conventional cell. Valleys with a barrier of under 15 meV between them count as one.", "The highest power factor is sought among the dopings of 10¹⁷ to 10²¹ per cm³ that give the coefficient the carriers' own sign, and leave the Fermi level within 0.5 eV of the gap. At 300, 600 and 900 K it is still rising at one of those limits."], "on_the_method": {"known_error": "In our only tests with gaps over 1 eV in r²SCAN, on three oxides and TiCoSb, whose gaps reach 2.2 eV, it fell short of all 14 measured coefficients, typically by a third."}}, "run_times": {"this_property": ["r²SCAN+SOC single point with band energies, 2 runs (20 atoms, 4×4×4 k-mesh): 23 s (bands at 34 k-points) and 37 s (bands at 81 k-points) on 16 vCPUs (AMD EPYC).", "BoltzTraP2, band interpolation and Boltzmann transport (20 atoms, 26 bands, 75 irreducible k-points): 8 s on 4 vCPUs (AMD EPYC).", "BoltzTraP2, band interpolation and search for valleys (20 atoms, 26 bands, 75 irreducible k-points): 2 s on 4 vCPUs (AMD EPYC).", "Together these used 17 vCPU-minutes."]}}